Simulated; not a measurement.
{"formula": "Mn2MoAl", "space_group": "Fm-3m", "property": "magnetic moments under pressure", "method": {"name": "r²SCAN, from cells of slightly less and more volume with the shape and atoms relaxed, at 0 K", "program": "dft", "known_error": "In our tests of r²SCAN on three strongly magnetic metals, the net moment's fall with pressure was within 12% of the measured one in two of them, but three times too small in YFe₂, and in 29 crystals whose d ln m/d ln V was 1 or more, another meta-GGA found no magnetic order in half, and typically differed by a factor of two in the rest."}, "notes": ["r²SCAN can give V, Cr or Mn moments that are too large, or that the real metal lacks, and may then make it far too soft. In one test, on ten metals in which a third or more of the atoms were of those elements and had at least 1 μB, three bulk moduli were 24 to 43% below the measured ones, and the rest within 18%.", "The remaining notes are on the crystal's structure and ground state.", "r²SCAN can give a metal moments that are too large, or that the real one lacks, and can choose the wrong order.", "r²SCAN's large moments on Mn made several metals' volumes over 5% too large in our tests."], "structure": {"cell": {"a": 6.141}, "sites": [["Mn", "8c", 0.25, 0.25, 0.25], ["Mo", "4a", 0, 0, 0], ["Al", "4b", 0.5, 0.5, 0.5]], "relaxed_in": "r²SCAN", "starting_structure": "a calculated one from the Open Quantum Materials Database"}, "values": {"log_moment_slope_with_log_volume": 1.1, "hydrostatic_bulk_modulus_GPa": 132}, "ground_state": {"method": "r²SCAN", "program": "dft", "energy_above_hull_meV_per_atom": 73, "magnetic_order": "ferrimagnetic"}, "notes_on_the_results": {"notes": ["With 2% less and more volume (steps of 0.02 in ln V), and the shape and atoms relaxed, in the same magnetic order, the pressure changes by +2.73 and −2.54 GPa, which is a bulk modulus of 132 GPa.", "The integral of the spin density's size, which is 2.16 μB per atom, changes by −2.24% when squeezed and by +2.16% when stretched, so d ln m/d ln V is 1.10. The net moment changes by −0.043 and +0.035 μB per formula unit."]}, "run_times": {"this_property": ["r²SCAN relaxation in a fixed cell, 3 runs (4 atoms, 15×15×15 k-mesh, spin-polarised, 1 step): 8 to 9 s each on 16 vCPUs (Intel Xeon), summing to 25 s."]}}